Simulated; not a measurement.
{"material": "amorphous Al₇₈Ta₁₅La₇ oxide", "family": "amorphous high-κ oxides", "design": {"base": "Al", "second": "Ta", "second_percent": 15, "third": "La", "third_percent": 7, "fourth": null, "fourth_percent": 0, "nitrogen": 0}, "nominal_atomic_percent": {"Al": 29.43, "La": 2.64, "O": 62.26, "Ta": 5.66}, "method": "One cell of this glass, which learned potentials quenched from the melt and DFT then relaxed. One cell's values scatter about the glass's. Springs kept the hot anions from pairing. So fast a quench leaves more disorder than a real glass has, and the composition may really crystallise or unmix. VASP then calculated the cells in r²SCAN+rVV10 at one k-point, without spin. A cell counts as relaxed if no force is over 0.15 eV/Å. A learned potential proposes how the ions follow a strain or a field, and directions in which it slides are pinned. That can leave one cell's modulus a fifth too high. The moduli are Voigt's averages, an upper bound. Neighbours are counted within 1.32 times the cation's usual distance to its three nearest anions, and their means are over the cations. The mean bond length averages each kind of bond's median. The formation energy is from the elements' crystals and molecules, whose runs had their own cutoff and k-meshes, with no correction. The electrons' responses are plain r²SCAN's. The spectrum is of independent electrons on a finer mesh, with the empty bands raised by HSE06's shift. Tauc's line is fitted where α is 30,000 to 200,000 per cm, and no gap is given where it ends well below the cells' lowest transitions. The index is at 633 nm, from ε∞ in a finite field, with that spectrum's dispersion.", "check_against_measurements": {"summary": "Against measurements on dense films and bulk glasses of oxides and oxynitrides, this method's mean error, and its root-mean-square error in a change, were: density 1% low and 5% (45 cases); Young's modulus 18% low and 21% (29 cases); index 1% high and 3% (34 cases); dielectric constant κ 3% low and 37% (76 cases); Tauc gap 13% low and 23% (31 cases, and 1 with no value). Over amorphous materials of all sorts, they were 1% high and 2% for 50 bond lengths, and 1% high and 13% for 53 coordination numbers. No formation energy or thermal conductivity was compared.", "properties": {"density": {"bar": "met", "least_change_taken_as_resolved": "12%"}, "Young's modulus": {"bar": "missed, with an error in a change of 21% (23% among films), against a bar of 11% and 64% for predicting no change", "least_change_taken_as_resolved": "26%"}, "refractive index": {"bar": "missed, with an error in a change of 4.1% among films, against a bar of 3.5% and 19% for predicting no change", "least_change_taken_as_resolved": "7%"}, "dielectric constant κ": {"bar": "missed, with an error in a change of 37% (45% among films), against a bar of 15% and 90% for predicting no change", "least_change_taken_as_resolved": "57%"}, "Tauc gap": {"bar": "missed, with an error in a change of 23%, against a bar of 9% and 39% for predicting no change", "least_change_taken_as_resolved": "26%"}, "mean bond length": {"bar": "missed, with an error in a change of 2.7% among films, against a bar of 2% and 22% for predicting no change", "least_change_taken_as_resolved": "4%"}, "mean coordination number": {"bar": "missed, with an error in a change of 13% (15% among films), against a bar of 10% and 69% for predicting no change", "least_change_taken_as_resolved": "17%"}}}, "atoms_in_the_cell": {"Al": 30, "La": 2, "O": 63, "Ta": 6}, "density_g_per_cm3": 4.751, "youngs_modulus_gpa": 142.268, "mean_coordination": 5.0, "mean_bond_length_angstrom": 1.903, "formation_energy_ev_per_atom": -3.236, "static_dielectric_constant": 12.943, "refractive_index": 1.825, "tauc_gap_ev": 5.312, "bulk_modulus_gpa": 123.798, "shear_modulus_gpa": 54.364, "electronic_dielectric_constant": 3.256, "hse06_gap_between_levels_at_gamma_ev": 4.992, "failures": [], "structure_from_the_learned_potential": {"cubic_cell_side_angstrom": 10.39, "positions_angstrom": {"Al": [[3.561, 0.414, 0.341], [0.873, 5.598, 5.488], [4.737, 8.272, 10.235], [8.254, 4.358, 4.669], [8.229, 1.515, 9.339], [7.339, 1.237, 4.065], [9.278, 0.64, 6.571], [10.351, 1.935, 3.836], [4.19, 5.641, 1.089], [1.024, 5.596, 8.405], [1.618, 2.34, 5.836], [1.72, 7.982, 0.027], [5.092, 4.83, 3.971], [2.378, 0.516, 3.149], [4.496, 2.024, 4.626], [8.971, 4.986, 7.317], [0.566, 2.588, 8.594], [5.286, 2.779, 1.548], [5.114, 9.509, 4.495], [8.885, 7.99, 7.723], [3.422, 1.252, 7.622], [6.704, 0.052, 1.275], [7.115, 6.109, 2.29], [0.648, 1.572, 1.069], [10.368, 9.797, 9.022], [7.558, 4.91, 9.971], [2.93, 3.265, 9.783], [3.352, 4.306, 6.612], [7.803, 8.29, 0.224], [10.119, 9.393, 1.883]], "La": [[0.442, 5.584, 1.664], [5.948, 6.56, 6.648]], "O": [[2.45, 1.19, 1.525], [4.406, 7.948, 4.136], [7.306, 2.992, 8.957], [7.113, 0.271, 9.803], [9.777, 6.486, 7.949], [3.532, 2.449, 6.053], [7.202, 7.425, 3.39], [8.409, 4.95, 2.86], [2.893, 6.436, 2.002], [8.038, 3.592, 6.399], [1.689, 4.085, 5.8], [2.148, 9.185, 2.882], [5.071, 1.019, 1.118], [9.131, 8.585, 9.467], [0.486, 10.318, 0.262], [6.178, 1.995, 5.212], [10.32, 4.123, 8.117], [4.016, 7.463, 7.461], [10.29, 1.808, 5.673], [6.568, 9.981, 3.588], [3.057, 10.086, 6.914], [1.545, 6.229, 9.966], [9.087, 4.414, 0.376], [3.995, 3.864, 0.686], [9.852, 9.48, 7.24], [9.801, 8.535, 3.541], [7.583, 6.512, 0.599], [6.115, 8.766, 0.798], [1.787, 1.836, 4.142], [5.406, 5.604, 2.403], [3.43, 1.596, 9.402], [7.666, 0.946, 7.409], [4.766, 9.605, 9.036], [1.441, 8.689, 8.766], [1.644, 6.368, 6.915], [4.004, 0.44, 4.04], [4.751, 3.172, 3.283], [7.468, 5.435, 8.267], [9.813, 1.225, 8.517], [5.167, 4.127, 7.239], [8.198, 7.775, 5.98], [8.475, 0.191, 4.989], [8.587, 2.669, 3.886], [8.352, 9.471, 1.504], [5.769, 9.386, 6.151], [0.13, 0.598, 2.665], [6.714, 3.811, 0.946], [0.454, 7.882, 1.244], [1.235, 6.188, 3.893], [7.119, 1.669, 2.257], [0.077, 3.072, 2.318], [3.999, 5.313, 5.239], [7.062, 8.275, 8.238], [3.195, 8.985, 0.425], [2.667, 4.289, 8.346], [4.692, 6.566, 10.135], [9.53, 5.263, 5.544], [1.714, 1.832, 7.535], [6.624, 5.038, 4.771], [1.23, 2.842, 10.214], [1.964, 8.25, 5.303], [5.236, 1.353, 7.627], [9.098, 1.843, 0.514]], "Ta": [[2.46, 8.322, 7.104], [8.186, 8.678, 4.326], [6.489, 2.821, 7.218], [2.628, 7.584, 3.614], [6.221, 9.969, 7.937], [8.483, 3.147, 1.77]]}}, "structure_relaxed_by_dft": {"cubic_cell_side_angstrom": 10.359, "positions_angstrom": {"Al": [[3.568, 0.394, 0.313], [0.874, 5.589, 5.455], [4.728, 8.236, 10.195], [8.233, 4.347, 4.654], [8.202, 1.498, 9.326], [7.316, 1.249, 4.055], [9.255, 0.634, 6.558], [10.327, 1.932, 3.823], [4.196, 5.622, 1.066], [1.041, 5.564, 8.371], [1.615, 2.324, 5.819], [1.717, 7.938, 0.047], [5.063, 4.828, 3.951], [2.404, 0.526, 3.127], [4.482, 2.028, 4.621], [8.953, 4.973, 7.287], [0.552, 2.571, 8.575], [5.267, 2.753, 1.551], [5.108, 9.474, 4.463], [8.853, 7.958, 7.707], [3.415, 1.264, 7.603], [6.668, 0.021, 1.34], [7.101, 6.102, 2.287], [0.64, 1.564, 1.073], [10.339, 9.758, 9.005], [7.522, 4.889, 9.929], [2.914, 3.267, 9.761], [3.322, 4.317, 6.588], [7.783, 8.261, 0.242], [10.115, 9.357, 1.892]], "La": [[0.481, 5.501, 1.624], [5.918, 6.553, 6.622]], "O": [[2.447, 1.188, 1.501], [4.382, 7.934, 4.077], [7.299, 2.988, 8.941], [7.082, 0.26, 9.795], [9.768, 6.466, 7.924], [3.518, 2.45, 6.042], [7.176, 7.409, 3.393], [8.384, 4.938, 2.855], [2.899, 6.423, 1.964], [8.04, 3.573, 6.373], [1.669, 4.067, 5.767], [2.091, 9.188, 2.847], [5.052, 0.997, 1.132], [9.092, 8.56, 9.442], [0.488, 10.275, 0.272], [6.16, 1.997, 5.207], [10.287, 4.102, 8.092], [4.002, 7.483, 7.469], [10.262, 1.788, 5.654], [6.547, 9.971, 3.523], [3.053, 10.068, 6.892], [1.559, 6.191, 9.936], [9.048, 4.396, 0.367], [3.977, 3.851, 0.694], [9.84, 9.441, 7.215], [9.809, 8.524, 3.571], [7.563, 6.486, 0.598], [6.094, 8.718, 0.811], [1.791, 1.826, 4.124], [5.396, 5.591, 2.388], [3.416, 1.606, 9.374], [7.643, 0.941, 7.399], [4.736, 9.633, 9.063], [1.437, 8.651, 8.76], [1.67, 6.334, 6.884], [4.007, 0.445, 4.022], [4.727, 3.167, 3.275], [7.442, 5.413, 8.221], [9.78, 1.202, 8.497], [5.134, 4.133, 7.213], [8.166, 7.744, 5.979], [8.432, 0.195, 4.984], [8.568, 2.665, 3.874], [8.334, 9.428, 1.529], [5.774, 9.363, 6.11], [0.093, 0.61, 2.65], [6.681, 3.791, 0.934], [0.445, 7.827, 1.257], [1.231, 6.16, 3.855], [7.078, 1.693, 2.257], [0.089, 3.068, 2.313], [3.972, 5.319, 5.217], [7.018, 8.244, 8.227], [3.186, 8.933, 0.433], [2.653, 4.283, 8.321], [4.71, 6.528, 10.072], [9.502, 5.264, 5.517], [1.7, 1.821, 7.518], [6.595, 5.003, 4.759], [1.216, 2.846, 10.191], [1.952, 8.239, 5.269], [5.224, 1.364, 7.611], [9.084, 1.83, 0.52]], "Ta": [[2.431, 8.309, 7.08], [8.178, 8.66, 4.322], [6.472, 2.837, 7.197], [2.595, 7.575, 3.568], [6.198, 9.952, 7.934], [8.446, 3.14, 1.763]]}}, "run_times": ["melt and quench on the learned potential PET-MAD-S 1.6 (with VASP's single points, to correct its pressure), 6 runs (100 to 101 atoms): 4,938 to 5,905 s each on 4 vCPUs (AMD EPYC, Intel Xeon).", "r²SCAN+rVV10 relaxation in VASP, 6 runs (100 to 101 atoms): 326 to 703 s each on 16 vCPUs (AMD EPYC, Intel Xeon).", "r²SCAN response to a field in VASP, 4 runs (100 to 101 atoms): 1,532 to 1,843 s each on 16 vCPUs (AMD EPYC).", "r²SCAN+rVV10 force constants in VASP, 4 runs (100 to 101 atoms): 526 to 903 s each on 16 vCPUs (AMD EPYC, Intel Xeon).", "r²SCAN+rVV10 elastic constants in VASP, 6 runs (100 to 101 atoms): 844 to 1,369 s each on 16 vCPUs (AMD EPYC, Intel Xeon).", "HSE06 levels in VASP, 4 runs (100 to 101 atoms): 163 to 249 s each on 16 vCPUs (AMD EPYC, Intel Xeon).", "r²SCAN optical spectrum in VASP, 4 runs (100 to 101 atoms): 662 to 944 s each on 16 vCPUs (AMD EPYC)."]}